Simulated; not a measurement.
{"series": "The ions of RhMeX, in the gas", "what_changes": "the ligand X", "about": "These values are gathered from the members' own records, and the series may have further members that aren't given here. A pair of members is compared in the methods that have both. The methods disagree on it if two put it in opposite orders, each by more than any stated margin, and it's otherwise too close to tell if one is within that margin. Signs are counted likewise. A percentage is null where the mean size is within the margin. Agreement between methods doesn't show that they're right.", "quantities": [{"quantity": "the vertical ionisation energy, in eV", "methods_and_checks": ["Single points in PySCF, in a triple-zeta basis with diffuse functions (quadruple zeta for CCSD(T)), on ωB97X-D3(BJ) structures, with a shared spin–orbit shift and, unless the value is vertical, zero-point energy. A member may never have been made. The check that follows covers only the members that are marked as within it. On 24 measured vertical ionisation energies of transition metals' compounds (d⁰ and d¹⁰ halides and oxides, metallocenes and two carbonyls), ωB97M-V is off by a mean of 0.22 eV (2.3%), which passes the limit of 5% that was set beforehand, as do its trends."], "members": [{"member": "RhMe2 (X = Me)", "ωB97M-V": 8.08, "PBE0-D3(BJ)": 7.98, "r²SCAN-D4": 7.93, "B2GP-PLYP-D3(BJ)": 8.07, "CCSD(T)": 8.07}, {"member": "RhMeF (X = F)", "note": "In the reference determinant of B2GP-PLYP-D3(BJ), RhMeF⁺ at the neutral's structure is a mixture of spins (⟨S²⟩ is 2.19, against 2.00 for a pure triplet), which makes B2GP-PLYP-D3(BJ) less sure.", "ωB97M-V": 9.07, "PBE0-D3(BJ)": 8.97, "r²SCAN-D4": 8.81, "B2GP-PLYP-D3(BJ)": 9.19, "CCSD(T)": 9.05}, {"member": "RhMeCl (X = Cl)", "ωB97M-V": 8.9, "PBE0-D3(BJ)": 8.74, "r²SCAN-D4": 8.57, "B2GP-PLYP-D3(BJ)": 8.94, "CCSD(T)": 8.84}], "agreement": {"margin": 0.05, "all methods": {"on_each_member's_sign": {"agree": 3, "disagree": 0}, "on_each_pair's_order": {"agree": 3, "disagree": 0}}, "PBE0-D3(BJ) against ωB97M-V": {"on_each_member's_sign": {"agree": 3, "disagree": 0}, "on_each_pair's_order": {"agree": 3, "disagree": 0}, "mean_difference": -0.12, "mean_absolute_difference_as_percent_of_the_mean_size": 1.4, "mean_absolute_difference_in_changes_between_members_as_percent_of_their_mean_size": 6.1}, "r²SCAN-D4 against ωB97M-V": {"on_each_member's_sign": {"agree": 3, "disagree": 0}, "on_each_pair's_order": {"agree": 3, "disagree": 0}, "mean_difference": -0.247, "mean_absolute_difference_as_percent_of_the_mean_size": 2.8, "mean_absolute_difference_in_changes_between_members_as_percent_of_their_mean_size": 18.2}, "B2GP-PLYP-D3(BJ) against ωB97M-V": {"on_each_member's_sign": {"agree": 3, "disagree": 0}, "on_each_pair's_order": {"agree": 3, "disagree": 0}, "mean_difference": 0.05, "mean_absolute_difference_as_percent_of_the_mean_size": 0.7, "mean_absolute_difference_in_changes_between_members_as_percent_of_their_mean_size": 13.1}, "CCSD(T) against ωB97M-V": {"on_each_member's_sign": {"agree": 3, "disagree": 0}, "on_each_pair's_order": {"agree": 3, "disagree": 0}, "mean_difference": -0.03, "mean_absolute_difference_as_percent_of_the_mean_size": 0.3, "mean_absolute_difference_in_changes_between_members_as_percent_of_their_mean_size": 5.1}}}, {"quantity": "the adiabatic ionisation energy, in eV", "methods_and_checks": ["Single points in PySCF, in a triple-zeta basis with diffuse functions (quadruple zeta for CCSD(T)), on ωB97X-D3(BJ) structures, with a shared spin–orbit shift and, unless the value is vertical, zero-point energy. A member may never have been made. Each ion has the lowest form that any start reached. Other isomers weren't searched for, and may lie lower. The check that follows covers only the members that are marked as within it. On 23 measured adiabatic ionisation energies of transition metals' compounds (small oxides, carbonyls, Cp compounds and three monofluorides), ωB97M-V is off by a mean of 0.22 eV (2.9%), which passes the limit of 5% that was set beforehand, as do its trends."], "members": [{"member": "RhMe2 (X = Me)", "note": "The methods disagree on the spin of RhMe2⁺: the singlet is lower in ωB97M-V, by up to 0.06 eV. The relaxed RhMe2⁺ is taken as the triplet in every method.", "ωB97M-V": 8.02, "PBE0-D3(BJ)": 7.9, "r²SCAN-D4": 7.83, "B2GP-PLYP-D3(BJ)": 7.97, "CCSD(T)": 7.98}, {"member": "RhMeF (X = F)", "ωB97M-V": 8.95, "PBE0-D3(BJ)": 8.82, "r²SCAN-D4": 8.67, "B2GP-PLYP-D3(BJ)": 9.0, "CCSD(T)": 8.89}, {"member": "RhMeCl (X = Cl)", "ωB97M-V": 8.78, "PBE0-D3(BJ)": 8.62, "r²SCAN-D4": 8.48, "B2GP-PLYP-D3(BJ)": 8.76, "CCSD(T)": 8.71}], "agreement": {"margin": 0.05, "all methods": {"on_each_member's_sign": {"agree": 3, "disagree": 0}, "on_each_pair's_order": {"agree": 3, "disagree": 0}}, "PBE0-D3(BJ) against ωB97M-V": {"on_each_member's_sign": {"agree": 3, "disagree": 0}, "on_each_pair's_order": {"agree": 3, "disagree": 0}, "mean_difference": -0.137, "mean_absolute_difference_as_percent_of_the_mean_size": 1.6, "mean_absolute_difference_in_changes_between_members_as_percent_of_their_mean_size": 4.3}, "r²SCAN-D4 against ωB97M-V": {"on_each_member's_sign": {"agree": 3, "disagree": 0}, "on_each_pair's_order": {"agree": 3, "disagree": 0}, "mean_difference": -0.257, "mean_absolute_difference_as_percent_of_the_mean_size": 3.0, "mean_absolute_difference_in_changes_between_members_as_percent_of_their_mean_size": 11.8}, "B2GP-PLYP-D3(BJ) against ωB97M-V": {"on_each_member's_sign": {"agree": 3, "disagree": 0}, "on_each_pair's_order": {"agree": 3, "disagree": 0}, "mean_difference": -0.00667, "mean_absolute_difference_as_percent_of_the_mean_size": 0.5, "mean_absolute_difference_in_changes_between_members_as_percent_of_their_mean_size": 10.8}, "CCSD(T) against ωB97M-V": {"on_each_member's_sign": {"agree": 3, "disagree": 0}, "on_each_pair's_order": {"agree": 3, "disagree": 0}, "mean_difference": -0.0567, "mean_absolute_difference_as_percent_of_the_mean_size": 0.7, "mean_absolute_difference_in_changes_between_members_as_percent_of_their_mean_size": 3.2}}}, {"quantity": "the adiabatic electron affinity, in eV", "methods_and_checks": ["Single points in PySCF, in a triple-zeta basis with diffuse functions (quadruple zeta for CCSD(T)), on ωB97X-D3(BJ) structures, with a shared spin–orbit shift and, unless the value is vertical, zero-point energy. A member may never have been made. Each ion has the lowest form that any start reached. Other isomers weren't searched for, and may lie lower. The check that follows covers only the members that are marked as within it. On 36 measured adiabatic electron affinities of transition metals' compounds (mostly oxides and carbonyls, with only two halides), ωB97M-V is off by a mean of 0.20 eV (9.8%), which passes the limit of 12% that was set beforehand, as do its trends."], "members": [{"member": "RhMe2 (X = Me)", "ωB97M-V": 0.83, "PBE0-D3(BJ)": 0.82, "r²SCAN-D4": 0.97, "B2GP-PLYP-D3(BJ)": 1.08, "CCSD(T)": 1.09}, {"member": "RhMeF (X = F)", "ωB97M-V": 2.02, "PBE0-D3(BJ)": 1.95, "r²SCAN-D4": 1.98, "B2GP-PLYP-D3(BJ)": 2.08, "CCSD(T)": 2.15}, {"member": "RhMeCl (X = Cl)", "ωB97M-V": 2.14, "PBE0-D3(BJ)": 2.03, "r²SCAN-D4": 2.04, "B2GP-PLYP-D3(BJ)": 2.09, "CCSD(T)": 2.18}], "agreement": {"margin": 0.05, "all methods": {"on_each_member's_sign": {"agree": 3, "disagree": 0}, "on_each_pair's_order": {"agree": 2, "disagree": 0, "too_close_to_tell": 1}}, "PBE0-D3(BJ) against ωB97M-V": {"on_each_member's_sign": {"agree": 3, "disagree": 0}, "on_each_pair's_order": {"agree": 3, "disagree": 0}, "mean_difference": -0.0633, "mean_absolute_difference_as_percent_of_the_mean_size": 3.8, "mean_absolute_difference_in_changes_between_members_as_percent_of_their_mean_size": 7.6}, "r²SCAN-D4 against ωB97M-V": {"on_each_member's_sign": {"agree": 3, "disagree": 0}, "on_each_pair's_order": {"agree": 3, "disagree": 0}, "mean_difference": 0.0, "mean_absolute_difference_as_percent_of_the_mean_size": 5.6, "mean_absolute_difference_in_changes_between_members_as_percent_of_their_mean_size": 18.3}, "B2GP-PLYP-D3(BJ) against ωB97M-V": {"on_each_member's_sign": {"agree": 3, "disagree": 0}, "on_each_pair's_order": {"agree": 2, "disagree": 0, "too_close_to_tell": 1}, "mean_difference": 0.0867, "mean_absolute_difference_as_percent_of_the_mean_size": 7.2, "mean_absolute_difference_in_changes_between_members_as_percent_of_their_mean_size": 22.9}, "CCSD(T) against ωB97M-V": {"on_each_member's_sign": {"agree": 3, "disagree": 0}, "on_each_pair's_order": {"agree": 2, "disagree": 0, "too_close_to_tell": 1}, "mean_difference": 0.143, "mean_absolute_difference_as_percent_of_the_mean_size": 8.6, "mean_absolute_difference_in_changes_between_members_as_percent_of_their_mean_size": 16.8}}}, {"quantity": "the peak of the total cross section for ionisation by electrons, in Å²", "methods_and_checks": ["The binary-encounter-Bethe (BEB) model, on PySCF's Hartree–Fock orbitals with its threshold moved to DFT's ionisation energy, or on G₀W₀'s levels from ωB97X-D3(BJ). Both have core potentials beyond Ne. On 1 measured peak cross section of a transition metal's compound, BEB on Hartree–Fock's levels is off by 0.30 Å² (2.0%), but that is too few to judge."], "members": [{"member": "RhMe2 (X = Me)", "BEB on Hartree–Fock's levels": 12.4, "BEB on G₀W₀'s levels": 14.7}, {"member": "RhMeF (X = F)", "BEB on Hartree–Fock's levels": 9.21, "BEB on G₀W₀'s levels": 11.2}, {"member": "RhMeCl (X = Cl)", "BEB on Hartree–Fock's levels": 12.0, "BEB on G₀W₀'s levels": 13.9}], "agreement": {"BEB on G₀W₀'s levels against BEB on Hartree–Fock's levels": {"on_each_member's_sign": {"agree": 3, "disagree": 0}, "on_each_pair's_order": {"agree": 3, "disagree": 0}, "mean_difference": 2.06, "mean_absolute_difference_as_percent_of_the_mean_size": 18.4, "mean_absolute_difference_in_changes_between_members_as_percent_of_their_mean_size": 12.5}}}, {"quantity": "the mean static electronic polarisability, in Å³", "methods_and_checks": ["ωB97M-V without its VV10 term, in PySCF, with all electrons in x2c-TZVPPall and diffuse functions. The polarisability is the electronic part alone, from the dipole in small static fields. The check that follows covers only the members that are marked as within it. On 16 measured polarisabilities (of hydrides, halides, three metallocenes and OsO4), ωB97M-V is off by a mean of 0.31 Å³ (3.6%), which passes the limit of 6% that was set beforehand, as do its trends."], "members": [{"member": "RhMe2 (X = Me)", "ωB97M-V": 10.1}, {"member": "RhMeF (X = F)", "ωB97M-V": 7.25}, {"member": "RhMeCl (X = Cl)", "ωB97M-V": 9.73}]}]}